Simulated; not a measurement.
{"formula": "Ca6GeO8", "space_group": "Fm-3m", "property": "Seebeck coefficient against doping and temperature", "of": {"carriers": "holes"}, "method": {"name": "Boltzmann equation at a constant relaxation time, on r²SCAN's bands with spin–orbit coupling", "program": "The DFT code and BoltzTraP2 26.3.1", "known_error": "In our only tests with gaps over 1 eV in r²SCAN, on three oxides and TiCoSb, whose gaps reach 2.2 eV, it fell short of all 14 measured coefficients, typically by a third."}, "notes": ["BoltzTraP2 interpolated the bands from 63 k-points that symmetry leaves distinct, and misses further points near the edges by about 1 meV.", "Each mass is that of one parabolic band with as many holes and the same conductivity or Seebeck coefficient.", "While one sign of carrier conducts, the coefficient depends on how the relaxation time changes with energy, and not on its length. The second set of values has scattering in proportion to the density of states, which in doped crystals missed measurements by more, nearly always falling short, and sometimes had the wrong sign.", "Doping only moves the Fermi level in the static crystal's bands, which is crude at 10²¹ per cm³. Phonon drag and polarons are left out, and whether the crystal can be so doped or so heated isn't calculated.", "The remaining notes are on the crystal's structure and ground state.", "The gap in r²SCAN is typically 20 to 30% too narrow, by our tests."], "caution": "Some of these results are doubtful; see the notes after them.", "structure": {"cell": {"a": 9.4}, "sites": [["Ca", "24d", 0, 0.25, 0.25], ["Ge", "4a", 0, 0, 0], ["O", "8c", 0.25, 0.25, 0.25], ["O", "24e", 0.2092, 0, 0]], "relaxed_in": "r²SCAN", "starting_structure": "a calculated one from the Alexandria database"}, "values": {"net_doping_per_cm3": [1e+18, 1e+19, 1e+20, 1e+21], "seebeck_coefficient_microvolt_per_K": {"300 K": [751, 553, 356, 168], "600 K": [821, 622, 424, 227], "900 K": [851, 652, 454, 255]}, "seebeck_coefficient_with_scattering_by_density_of_states_microvolt_per_K": {"300 K": [682, 484, 291, 123], "600 K": [780, 582, 384, 193], "900 K": [824, 625, 427, 231]}, "conductivity_over_relaxation_time_1e18_per_ohm_m_s": {"300 K": [0.014, 0.14, 1.4, 13], "600 K": [0.011, 0.11, 1.1, 11], "900 K": [0.0088, 0.088, 0.88, 8.4]}, "fermi_level_below_the_valence_band_top_eV": {"300 K": [-0.16, -0.1, -0.04, 0.04], "600 K": [-0.38, -0.26, -0.14, -0.01], "900 K": [-0.62, -0.44, -0.26, -0.07]}, "conductivity_mass_in_electron_masses": {"300 K": [2.0, 2.0, 2.0, 2.1], "600 K": [2.5, 2.5, 2.5, 2.7], "900 K": [3.2, 3.2, 3.2, 3.3]}, "seebeck_mass_in_electron_masses": {"300 K": [7.4, 7.4, 7.4, 7.2], "600 K": [6.3, 6.3, 6.3, 6.1], "900 K": [5.3, 5.3, 5.3, 5.1]}, "highest_power_factor_over_relaxation_time_1e10_W_per_m_K2_s": {"300 K": 37, "600 K": 55, "900 K": 55}, "doping_at_that_power_factor_per_cm3": {"300 K": 1e+21, "600 K": 1e+21, "900 K": 1e+21}, "seebeck_coefficient_at_that_power_factor_microvolt_per_K": {"300 K": 168, "600 K": 227, "900 K": 255}, "gap_of_these_bands_eV": 3.23}, "ground_state": {"method": "r²SCAN", "program": "dft", "energy_above_hull_meV_per_atom": 71, "magnetic_order": "none"}, "notes_on_the_results": {"notes": ["The bands have a gap of 3.23 eV, against a gap of 3.24 eV without spin–orbit coupling.", "Within 0.3 eV of their top, the valence bands have maxima at X (3 valleys), at X (3 valleys, 0.02 eV lower), at Γ (one valley, shared by 2 bands, 0.05 eV lower) and at Γ (one valley, 0.09 eV lower). Valleys with a barrier of under 15 meV between them count as one.", "The highest power factor is sought among the dopings of 10¹⁷ to 10²¹ per cm³ that give the coefficient the carriers' own sign, and leave the Fermi level within 0.5 eV of the gap. At 300, 600 and 900 K it is still rising at one of those limits."]}, "run_times": {"this_property": ["r²SCAN+SOC single point with band energies, 3 runs (15 atoms, 4×4×4 k-mesh): from 10 s (bands at 10 k-points) to 30 s (bands at 73 k-points) on 16 vCPUs (AMD EPYC), summing to 52 s.", "BoltzTraP2, band interpolation and Boltzmann transport (15 atoms, 15 bands, 63 irreducible k-points): 7 s on 4 vCPUs (AMD EPYC).", "BoltzTraP2, band interpolation and search for valleys (15 atoms, 15 bands, 63 irreducible k-points): 3 s on 4 vCPUs (AMD EPYC).", "Together these used 15 vCPU-minutes."]}}